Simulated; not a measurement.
{"kind": "a ferroelectric domain wall's energy and its barrier to moving", "material": "Hf₀.₅Zr₀.₅O₂ (ordered, in planes that alternate along c)", "phase": "the polar orthorhombic phase (Pca2₁), with its long axis a, its polar and spacer layers of oxygen stacked along b, and its polar axis c. Its non-polar parent is taken as the cubic fluorite", "condition": "a bulk crystal strained across its polar axis, by +1% in both directions, with c relaxed, as in a film", "wall": "180° wall on (100), with the tetragonal pattern kept and the polar layers in register", "domains": "B is A under the operation (−a,b,−c) about a cation's site of the cubic fluorite. The tetragonal pattern is the oxygen columns' alternating shift along a.", "route": "As the wall moves, each oxygen stays within its own tetrahedron of cations.", "method": "Plane-wave PAW DFT at 0 K, with no applied field and no zero-point energy, in our DFT code, whose builds are named with the runs below. The main method is r²SCAN+rVV10, on whose forces the structures were relaxed. The periodic cell has 120 sites and two walls, and is 53 Å long. Its first two vectors are the single domain's, and its third was free, under that domain's own stress, so that the energies are enthalpies. The two domains were joined at a plane and relaxed, from 1 start. The learned potential PET-MAD then relaxed 15 shaken or shifted copies of one wall, and found no other low form that passed our tests. The step is a climbing elastic band of 11 images, on which one wall moves by 2.65 Å to its next like place, everywhere at once. PET-MAD relaxed 6 starting paths, and DFT 2 of them, with steps that the potential proposed. For those starts and steps, a rough term for long-range electric fields was added to the potential. All that was done again in r²SCAN and PBEsol, each from its own relaxed crystal. The values in LDA and HSE06 are single points on the main method's structures, stretched to each one's own lattice, which tend to agree better than separate relaxations would. Our DFT code's energies are on a 4×4×1 k-mesh through Γ, where the relaxations had it shifted, at a cutoff of 540 eV (510 in HSE06). Its search for lower electronic states was on for each of those points, which were closed shells, without spin. A real wall moves far more easily, by small nuclei and with the help of heat.", "numerical_checks": "In a few early wurtzites and PbTiO₃, VASP's wall energies and barriers on the same structures lay within 3% of these. In 19 walls a search three times as wide changed no energy by over 0.1%, and lowered no barrier by over 3.4 mJ/m² (7%). In short cells of 17 wurtzites and PbTiO₃ the RPA's wall energies lay 3 to 14% over r²SCAN's, and its barriers within 9%. In AgI, CuI and CuBr its energies were 25 to 290% higher, and its barriers up to 41%. In nine fluorites its energies lay within 3%, but for the Pbca wall's, which were about 10 mJ/m² (35 to 71%) lower, and its barriers were up to 54% higher. In longer cells GaN's values moved by under 1%, and the energy and barrier of PbTiO₃'s 90° wall by 1.5 and 11%.", "series": ["The 180° wall on (100), with the tetragonal pattern kept and the polar layers in register, moving so that each oxygen stays within its own tetrahedron of cations, in bulk Hf₀.₅Zr₀.₅O₂ (ordered, in planes that alternate along c) that is strained across its polar axis, changing the biaxial strain"], "lab_check": "No measured wall energy, barrier or binding energy was found for HfO₂ or ZrO₂, so these values are unchecked. Of the first twelve 180° walls calculated in Hf₀.₅Zr₀.₅O₂, the main method's lowest is the one that is locally Pbca, which is the one that has been imaged (PMC8814215). That is a weak test, since earlier calculations agree. A preprint's line scans find more La at two of HfO₂'s walls than in the domains (arXiv:2603.15041), and our mark, set beforehand, was that La paired with a vacancy binds by over 0.05 eV at more than half of the walls. It does so at four of the six that were calculated, one of them by only 0.07 eV, and the other two give no binding, since the vacancy hops. That too is weak, as it tests only a sign, and our rule for telling a hop was settled after those runs.", "doubts": ["Some of these results are doubtful; see the notes after them."], "wall_energy_mJ_per_m2": {"r²SCAN+rVV10": 227.6, "r²SCAN": 199.5, "PBEsol": 199.4, "LDA": 228.2, "HSE06": 175.3}, "barrier_to_one_step_mJ_per_m2": {"r²SCAN+rVV10": 108.1, "r²SCAN": 108.3, "PBEsol": 114.7, "LDA": 121.2, "HSE06": 109.4}, "agreement": "The methods agree on the sign of the wall's energy, and span 23% of the largest value. The methods agree on the sign of the barrier, and span 11% of the largest value.", "frame": "The wall lies in the xy plane, with the domain A above it and B below, and a step moves it upwards, so that B grows. From the non-polar parent, A's cations are shifted against its anions towards +x, and B's towards −x, and at a 90° wall both towards +z as well. A row is a line of atoms along x.", "in_r²SCAN+rVV10": {"single_domain": {"lattice_Å": {"a": 5.303, "b": 5.089, "c": 5.032}, "tensile_stress_GPa": {"a": 4.4, "b": 4.6, "c": 0.0}, "change_of_polarisation_as_the_wall_passes_by_Berry_phases_µC_per_cm2": 100.6}, "expansion_across_the_wall_pm": 3, "offset_of_A's_cation_lattice_from_B's_along_x_and_y_pm": [48, 32], "rows_across_the_wall": {"columns": "element, height above the wall (Å), shift along x (Å) from the middle of its four cations in the cubic parent", "rows": ["O -7.9 0.544", "O -7.9 0.005", "O -5.3 0.527", "O -5.3 0.002", "O -2.6 0.439", "O -2.6 0.004", "O 0.0 0.000", "O 0.0 0.000", "O 2.7 -0.439", "O 2.7 -0.004", "O 5.3 -0.527", "O 5.3 -0.002", "O 8.0 -0.544", "O 8.0 -0.005"]}, "bonds_and_charges": {"about": "An ion's neighbours are the counter-ions within 1.27 times the mean of its three shortest bonds.", "in_a_domain": {"O": {"least_and_most_Bader_charge": [-1.36, -1.34]}, "Hf": {"ions_by_number_of_neighbours": {"7": 2}, "shortest_mean_longest_bond_Å": [2.042, 2.154, 2.262], "least_and_most_Bader_charge": [2.73, 2.73]}, "Zr": {"ions_by_number_of_neighbours": {"7": 2}, "shortest_mean_longest_bond_Å": [2.04, 2.169, 2.277], "least_and_most_Bader_charge": [2.69, 2.69]}}, "within_2.9_Å_of_the_wall": {"O": {"least_and_most_Bader_charge": [-1.37, -1.34]}, "Hf": {"ions_by_number_of_neighbours": {"7": 2}, "shortest_mean_longest_bond_Å": [2.026, 2.147, 2.258], "least_and_most_Bader_charge": [2.73, 2.73]}, "Zr": {"ions_by_number_of_neighbours": {"7": 2}, "shortest_mean_longest_bond_Å": [2.05, 2.169, 2.336], "least_and_most_Bader_charge": [2.69, 2.69]}}, "the_same_at_the_top_of_the_step": {"Hf": {"ions_by_number_of_neighbours": {"7": 2, "8": 1}, "shortest_mean_longest_bond_Å": [2.026, 2.182, 2.46], "least_and_most_Bader_charge": [2.73, 2.74]}, "Zr": {"ions_by_number_of_neighbours": {"6": 1, "7": 2}, "shortest_mean_longest_bond_Å": [2.027, 2.161, 2.341], "least_and_most_Bader_charge": [2.68, 2.7]}, "O": {"least_and_most_Bader_charge": [-1.36, -1.33]}}}, "step": {"wall's_area_in_the_cell_Å2": 25.6, "images'_energies_meV": [0, 5, 17, 33, 41, 73, 137, 173, 154, 91, 33, 7, 0], "share_of_the_step's_dipole_by_formal_charges": [0.0, 0.0, 0.0, 0.0, 0.03, 0.13, 0.3, 0.49, 0.65, 0.8, 0.92, 0.97, 1.0], "furthest_move": "O, by 0.74 Å"}}, "in_r²SCAN": {"lattice_Å": {"a": 5.318, "b": 5.101, "c": 5.049}, "tensile_stress_GPa": {"a": 4.2, "b": 4.5, "c": 0.0}, "change_of_polarisation_as_the_wall_passes_by_Berry_phases_µC_per_cm2": 95.7}, "in_PBEsol": {"lattice_Å": {"a": 5.295, "b": 5.084, "c": 5.024}, "tensile_stress_GPa": {"a": 4.3, "b": 4.4, "c": 0.0}, "change_of_polarisation_as_the_wall_passes_by_Berry_phases_µC_per_cm2": 101.8}, "band_edges": {"about": "On the k-mesh, with the potentials lined up in the middles of the domains.", "r²SCAN+rVV10": {"gap_of_a_single_domain_eV": 4.493, "gap_of_the_cell_with_walls_eV": 4.232, "shifts_of_its_valence_and_conduction_edges_eV": [0.16, -0.1]}, "HSE06": {"gap_of_a_single_domain_eV": 5.602, "gap_of_the_cell_with_walls_eV": 5.344, "shifts_of_its_valence_and_conduction_edges_eV": [0.16, -0.1]}}, "structure_in_r²SCAN+rVV10": {"about": "The atoms within 5.5 Å of the plane where the domains were joined, in Å.", "cell": [[5.032, 0.0, 0.0], [0.0, 5.089, 0.0], [0.219, -0.002, 53.104]], "atoms": ["O 1.037 3.832 -5.448", "O 3.570 3.821 -5.189", "O 1.560 1.453 -4.719", "Hf -0.210 2.452 -4.149", "Zr 2.304 -0.224 -3.829", "O 1.053 3.490 -2.803", "O 3.590 3.465 -2.517", "O 1.458 0.847 -2.120", "O 4.056 0.797 -3.231", "Hf -0.170 -0.280 -1.496", "Zr 2.314 2.449 -1.169", "O 1.240 3.943 -0.147", "O 3.792 3.691 0.147", "O 1.310 1.469 0.514", "O 3.721 1.076 -0.514", "Hf 0.169 2.825 1.496", "Zr 2.717 0.095 1.170", "O 1.441 4.168 2.517", "O 3.978 4.144 2.803", "O 0.976 1.747 3.231", "O 3.573 1.697 2.120", "Hf 0.209 0.092 4.150", "Zr 2.728 2.768 3.829", "O 1.462 3.813 5.190", "O 3.994 3.801 5.449", "O 3.471 1.091 4.719"]}, "notes_on_the_results": {"doubts": ["In r²SCAN+rVV10: The cell's two walls aren't alike, so the energy rests on their mean, while the step is one's."]}, "run_times": ["r²SCAN+rVV10 relaxation of the unit cell in our DFT code, with starts or steps proposed by the learned potential PET-MAD, and its Berry phases, 2 runs (12 atoms): 55 to 118 s each on 8 vCPUs (AMD EPYC).", "r²SCAN+rVV10 relaxations and elastic bands of a clean wall in our DFT code, with starts or steps proposed by the learned potential PET-MAD and a rough term for long-range fields (120 atoms): 5,645 s on 16 vCPUs (AMD EPYC).", "r²SCAN+rVV10 elastic band in our DFT code, repeated with more images, with starts or steps proposed by the learned potential PET-MAD (120 atoms): 7,917 s on 16 vCPUs (Intel Xeon).", "r²SCAN+rVV10 single points in our DFT code, with a search for lower electronic states (120 atoms): 651 s on 16 vCPUs (AMD EPYC).", "LDA relaxation of the unit cell in our DFT code, with starts or steps proposed by the learned potential PET-MAD, and its Berry phases, 2 runs (12 atoms): 55 to 94 s each on 8 vCPUs (AMD EPYC).", "LDA single points in our DFT code, with a search for lower electronic states (120 atoms): 513 s on 16 vCPUs (Intel Xeon).", "HSE06 relaxation of the unit cell in our DFT code, with starts or steps proposed by the learned potential PET-MAD, 2 runs (12 atoms): 60 to 105 s each on 8 vCPUs (AMD EPYC).", "HSE06 single points in our DFT code, with a search for lower electronic states (120 atoms): 7,515 s on 32 vCPUs (AMD EPYC 9755).", "r²SCAN relaxation of the unit cell in our DFT code, with starts or steps proposed by the learned potential PET-MAD, and its Berry phases, 2 runs (12 atoms): 61 to 97 s each on 8 vCPUs (AMD EPYC).", "r²SCAN relaxations and elastic bands of a clean wall in our DFT code, with starts or steps proposed by the learned potential PET-MAD and a rough term for long-range fields (120 atoms): 4,620 s on 16 vCPUs (AMD EPYC).", "r²SCAN single points in our DFT code, with a search for lower electronic states (120 atoms): 734 s on 16 vCPUs (AMD EPYC).", "PBEsol relaxation of the unit cell in our DFT code, with starts or steps proposed by the learned potential PET-MAD, and its Berry phases, 2 runs (12 atoms): 62 to 91 s each on 8 vCPUs (AMD EPYC).", "PBEsol relaxations and elastic bands of a clean wall in our DFT code, with starts or steps proposed by the learned potential PET-MAD and a rough term for long-range fields (120 atoms): 3,660 s on 16 vCPUs (AMD EPYC).", "PBEsol single points in our DFT code, with a search for lower electronic states (120 atoms): 158 s on 16 vCPUs (AMD EPYC)."]}